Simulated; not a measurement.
{"material": "amorphous La₀.₈Mg₀.₂O₁.₄ on Ga₂AsSb", "family": "amorphous insulators on silicon, germanium and other cubic channels", "design": {"channel": "Ga2AsSb", "host": "La", "guest": "Mg", "share": 0.2, "nitrogen": 0}, "what": "one periodic stack of amorphous La₀.₈Mg₀.₂O₁.₄ and Ga₂AsSb(001), with two interfaces", "formula": "Ga48La44Mg11As20O89Sb20", "method": "A stack is periodic, with two abrupt interfaces on Ga₂AsSb(001), and has no native oxide, interlayer, hydrogen or fixed charge. Both of the channel's faces end in Ga. The insulator has just enough extra anions to take the electrons of the faces' cut bonds. The channel is an unstrained, ordered cell of eight atoms, and not a random alloy. The insulator was melted and quenched between the faces by the learned potential PET-MAD, with every mass set to 25 u, under restraints that keep the channel whole, its back bonds free of anions, the anions apart and the film unpolarised. Then r²SCAN relaxed it for up to about eight steps at one k-point, with the channel's inner planes held, and lined up the two sides by the potentials at their atoms. The insulator's edges are medians over 6 cells of the glass alone, which PET-MAD quenched and r²SCAN relaxed. They are from PBE0 with 1/ε∞ of exact exchange, in one snapshot of PET-MAD's zero-point and 300 K vibrations. The channel's edges are HSE06's at r²SCAN's lattice, with the valence edge raised as spin–orbit coupling raises r²SCAN's. The code is our DFT code, but for the channel's lattice and spin–orbit shift and the glass's ε∞, which are VASP's.", "check_against_measurements": {"summary": "This method failed its check, against internal photoemission from one group on 12 channels and photoemission from seven groups on silicon. Between channels, a change in the insulator's conduction edge over the channel's valence edge was 0.68 eV off (root mean square), where 0.5 was allowed and predicting no change gives 0.70. A change of insulator was 0.69 eV off for electrons, against 0.64, and 0.87 for holes, against 0.92. Without silica, both were about twice as far off as predicting no change. Against internal photoemission, the conduction edges of insulators other than silica lay 0.5 eV too low on silicon, on average, and 0.5 eV too high on germanium. Barriers for holes were 0.7 eV too high on average, and Al₂O₃'s and HfO₂'s on silicon 0.9 to 2.3 eV too high. Nine of the alloy channels weren't compared, SiGe among them. The channel's gap, which the barrier for electrons subtracts, is unchecked, as are the density, the permittivity and the bonds.", "properties": {}}, "caveats": ["The potential feels no long-range field, and it sets where the ions near the interface end up, and so the interface's dipole. Melting eight pairs again in r²SCAN moved their mean barriers by up to 0.7 eV, and the standard errors leave that out.", "A stack has a gap if r²SCAN gives it over 0.3 eV at its one k-point. The others are averaged in, and the mean is unsound if they are the majority.", "By our own rule, a cell is partly crystallised if its cations' strongest Bragg peak is over half a perfect crystal's. Glassy ones have 0.15 to 0.4 of it, and some lie between.", "The hybrid's gaps of these glasses can miss those of real films by about 2 eV either way. Silica's is 9.9 eV against a measured 8.9 (Afanas'ev and Stesmans, 2000)."], "this_stack": {"electron_barrier_ev": 2.597, "hole_barrier_ev": 2.191, "r2scan_gap_at_one_k_point_ev": 1.353}, "mean_of_all_stacks": {"electron_barrier_ev": 2.457, "hole_barrier_ev": 2.331, "percent_with_a_gap": 80.0}, "partly_crystallised": false, "strongest_bragg_peak_of_the_cations": 0.203, "mean_atom_of_the_channel_faces": {"bonds_to_insulator_anions": 1.938, "bonds_to_insulator_cations": 0.25, "bonds_along_the_face": 0.0, "share_with_under_four_bonds": 0.062}, "largest_force_left_ev_angstrom": 0.357, "quench_ps": 14.1, "structure_from_learned_potential": {"lattice_angstrom": [[11.814, 0.0, 0.0], [0.0, 11.814, 0.0], [0.0, 0.0, 34.096]], "sites_fractional": [["Ga", 0.0198, 0.9908, 0.4273], ["Ga", 0.207, 0.2325, 0.4331], ["Ga", 0.9884, 0.4645, 0.4373], ["Ga", 0.273, 0.7806, 0.4296], ["Ga", 0.4956, 0.9643, 0.4378], ["Ga", 0.7767, 0.2831, 0.4375], ["Ga", 0.5292, 0.5144, 0.4399], ["Ga", 0.7017, 0.7174, 0.4183], ["As", 0.1165, 0.3712, 0.3891], ["Sb", 0.3836, 0.129, 0.3981], ["As", 0.1375, 0.8753, 0.3852], ["Sb", 0.3764, 0.6153, 0.3933], ["As", 0.6354, 0.3833, 0.3934], ["Sb", 0.8675, 0.1204, 0.3922], ["As", 0.6127, 0.8727, 0.3852], ["Sb", 0.8854, 0.6241, 0.3934], ["Ga", 0.0022, 0.2426, 0.3467], ["Ga", 0.2521, 0.0113, 0.3472], ["Ga", 0.0119, 0.7507, 0.346], ["Ga", 0.2389, 0.4989, 0.3473], ["Ga", 0.513, 0.2536, 0.35], ["Ga", 0.7387, 0.0012, 0.3458], ["Ga", 0.5002, 0.7398, 0.3449], ["Ga", 0.7445, 0.5034, 0.3472], ["As", 0.125, 0.125, 0.3032], ["Sb", 0.375, 0.375, 0.3032], ["As", 0.125, 0.625, 0.3032], ["Sb", 0.375, 0.875, 0.3032], ["As", 0.625, 0.125, 0.3032], ["Sb", 0.875, 0.375, 0.3032], ["As", 0.625, 0.625, 0.3032], ["Sb", 0.875, 0.875, 0.3032], ["Ga", 0.0087, 0.0, 0.2599], ["Ga", 0.2413, 0.25, 0.2599], ["Ga", 0.0087, 0.5, 0.2599], ["Ga", 0.2413, 0.75, 0.2599], ["Ga", 0.5087, 0.0, 0.2599], ["Ga", 0.7413, 0.25, 0.2599], ["Ga", 0.5087, 0.5, 0.2599], ["Ga", 0.7413, 0.75, 0.2599], ["As", 0.125, 0.375, 0.2165], ["Sb", 0.375, 0.125, 0.2165], ["As", 0.125, 0.875, 0.2165], ["Sb", 0.375, 0.625, 0.2165], ["As", 0.625, 0.375, 0.2165], ["Sb", 0.875, 0.125, 0.2165], ["As", 0.625, 0.875, 0.2165], ["Sb", 0.875, 0.625, 0.2165], ["Ga", 0.0087, 0.25, 0.1732], ["Ga", 0.2413, 0.0, 0.1732], ["Ga", 0.0087, 0.75, 0.1732], ["Ga", 0.2413, 0.5, 0.1732], ["Ga", 0.5087, 0.25, 0.1732], ["Ga", 0.7413, 0.0, 0.1732], ["Ga", 0.5087, 0.75, 0.1732], ["Ga", 0.7413, 0.5, 0.1732], ["As", 0.125, 0.125, 0.1299], ["Sb", 0.375, 0.375, 0.1299], ["As", 0.125, 0.625, 0.1299], ["Sb", 0.375, 0.875, 0.1299], ["As", 0.625, 0.125, 0.1299], ["Sb", 0.875, 0.375, 0.1299], ["As", 0.625, 0.625, 0.1299], ["Sb", 0.875, 0.875, 0.1299], ["Ga", 0.01, 0.0024, 0.0864], ["Ga", 0.2457, 0.2443, 0.0885], ["Ga", 0.0138, 0.4957, 0.0847], ["Ga", 0.2383, 0.7521, 0.0852], ["Ga", 0.5154, 0.9949, 0.0859], ["Ga", 0.7406, 0.2493, 0.0869], ["Ga", 0.5024, 0.5074, 0.0853], ["Ga", 0.749, 0.7419, 0.085], ["As", 0.1397, 0.3659, 0.0435], ["Sb", 0.3834, 0.1286, 0.0437], ["As", 0.1252, 0.8833, 0.0405], ["Sb", 0.3654, 0.6309, 0.0385], ["As", 0.6272, 0.3787, 0.046], ["Sb", 0.8856, 0.1349, 0.0415], ["As", 0.6308, 0.8659, 0.0412], ["Sb", 0.8888, 0.6229, 0.0364], ["Ga", 0.0424, 0.2448, 0.9951], ["Ga", 0.2377, 0.0244, 0.0002], ["Ga", 0.0007, 0.7749, 0.9931], ["Ga", 0.2718, 0.4629, 0.9969], ["Ga", 0.4919, 0.2785, 0.0014], ["Ga", 0.7818, 0.9701, 0.0054], ["Ga", 0.5216, 0.7313, 0.9951], ["Ga", 0.7242, 0.5158, 0.0003], ["O", 0.1019, 0.4064, 0.8766], ["O", 0.9668, 0.1016, 0.8781], ["O", 0.7909, 0.6834, 0.6472], ["O", 0.5519, 0.2893, 0.807], ["O", 0.7888, 0.4279, 0.5609], ["Mg", 0.7687, 0.849, 0.9296], ["O", 0.9028, 0.9666, 0.8069], ["O", 0.4076, 0.3954, 0.9776], ["O", 0.8899, 0.6415, 0.7379], ["O", 0.8794, 0.3796, 0.461], ["O", 0.7048, 0.7053, 0.9179], ["La", 0.5154, 0.2585, 0.6146], ["La", 0.0881, 0.582, 0.7265], ["O", 0.411, 0.8425, 0.8718], ["O", 0.0528, 0.5337, 0.4799], ["La", 0.0999, 0.0705, 0.6658], ["O", 0.1794, 0.4778, 0.9547], ["La", 0.9131, 0.0732, 0.7498], ["Mg", 0.6022, 0.6555, 0.7935], ["Mg", 0.0218, 0.5348, 0.8466], ["O", 0.7398, 0.0299, 0.9566], ["O", 0.8177, 0.2278, 0.7891], ["O", 0.1915, 0.9842, 0.6127], ["O", 0.1338, 0.1266, 0.9738], ["O", 0.1038, 0.087, 0.7353], ["La", 0.4284, 0.1565, 0.7135], ["Mg", 0.5424, 0.4709, 0.952], ["La", 0.2889, 0.8028, 0.9204], ["La", 0.9739, 0.4422, 0.5434], ["Mg", 0.5649, 0.7749, 0.8908], ["O", 0.6632, 0.5102, 0.7716], ["O", 0.407, 0.307, 0.6692], ["La", 0.9075, 0.7716, 0.7897], ["La", 0.3694, 0.6315, 0.6926], ["O", 0.0686, 0.2294, 0.8049], ["O", 0.6446, 0.6764, 0.567], ["O", 0.6438, 0.9224, 0.8956], ["O", 0.1125, 0.8031, 0.548], ["O", 0.1673, 0.9679, 0.894], ["O", 0.1983, 0.7274, 0.474], ["La", 0.104, 0.0228, 0.8293], ["La", 0.1498, 0.288, 0.735], ["O", 0.5932, 0.5952, 0.9865], ["O", 0.379, 0.4999, 0.8158], ["O", 0.0261, 0.4517, 0.6131], ["O", 0.6293, 0.0334, 0.809], ["O", 0.5252, 0.0776, 0.6506], ["O", 0.5776, 0.6567, 0.849], ["Mg", 0.989, 0.7293, 0.8962], ["O", 0.7661, 0.8694, 0.5299], ["La", 0.4772, 0.4287, 0.766], ["O", 0.717, 0.2761, 0.6354], ["La", 0.5801, 0.7903, 0.516], ["La", 0.796, 0.0351, 0.4943], ["Mg", 0.6576, 0.1838, 0.7842], ["O", 0.5466, 0.4425, 0.584], ["O", 0.7194, 0.4363, 0.9529], ["La", 0.5334, 0.008, 0.9439], ["O", 0.4414, 0.8533, 0.5692], ["O", 0.5483, 0.4624, 0.8961], ["La", 0.1146, 0.6402, 0.6024], ["O", 0.2877, 0.049, 0.6859], ["La", 0.8138, 0.7598, 0.5842], ["La", 0.775, 0.0187, 0.8578], ["La", 0.7213, 0.0979, 0.6671], ["O", 0.5345, 0.2181, 0.5461], ["O", 0.4256, 0.9818, 0.7571], ["Mg", 0.452, 0.5583, 0.8635], ["La", 0.008, 0.9869, 0.9314], ["La", 0.7419, 0.5528, 0.8875], ["O", 0.3307, 0.2859, 0.7615], ["O", 0.9562, 0.9153, 0.469], ["O", 0.9446, 0.5708, 0.903], ["O", 0.7415, 0.2239, 0.8854], ["O", 0.1168, 0.2585, 0.6655], ["La", 0.9291, 0.2796, 0.8493], ["La", 0.5369, 0.278, 0.8742], ["La", 0.2698, 0.5321, 0.4963], ["La", 0.9205, 0.8028, 0.6822], ["O", 0.8758, 0.8665, 0.9784], ["O", 0.3226, 0.259, 0.5872], ["La", 0.7669, 0.2417, 0.9519], ["O", 0.3338, 0.3289, 0.8861], ["O", 0.1774, 0.5117, 0.5508], ["La", 0.0087, 0.7301, 0.4941], ["La", 0.3505, 0.1953, 0.5283], ["O", 0.0735, 0.6884, 0.6666], ["La", 0.8313, 0.4264, 0.7639], ["O", 0.108, 0.112, 0.4433], ["O", 0.9902, 0.3956, 0.7227], ["O", 0.2948, 0.5845, 0.6252], ["O", 0.7154, 0.2182, 0.4812], ["La", 0.245, 0.8984, 0.7363], ["Mg", 0.1006, 0.1409, 0.4987], ["La", 0.2363, 0.3371, 0.8252], ["La", 0.6868, 0.6261, 0.7084], ["O", 0.0481, 0.7046, 0.8414], ["La", 0.0477, 0.9787, 0.569], ["O", 0.2092, 0.2778, 0.4859], ["Mg", 0.0303, 0.4497, 0.9298], ["O", 0.9081, 0.1513, 0.6831], ["O", 0.4742, 0.4431, 0.4833], ["La", 0.3784, 0.9465, 0.632], ["O", 0.9452, 0.637, 0.5524], ["O", 0.2295, 0.4667, 0.7013], ["O", 0.4532, 0.1007, 0.8917], ["O", 0.6319, 0.1344, 0.7289], ["O", 0.9661, 0.3068, 0.9529], ["O", 0.7676, 0.4574, 0.6901], ["O", 0.5945, 0.963, 0.4789], ["O", 0.782, 0.9452, 0.7108], ["La", 0.2416, 0.6724, 0.8157], ["La", 0.7063, 0.4931, 0.6204], ["La", 0.2934, 0.8521, 0.5234], ["O", 0.075, 0.7831, 0.9448], ["O", 0.8765, 0.4669, 0.8295], ["O", 0.6175, 0.6452, 0.4558], ["O", 0.7077, 0.7715, 0.7764], ["O", 0.2405, 0.893, 0.8054], ["O", 0.3792, 0.8706, 0.4566], ["O", 0.5033, 0.6382, 0.7441], ["La", 0.618, 0.9285, 0.7515], ["O", 0.4828, 0.7973, 0.9482], ["La", 0.4118, 0.9916, 0.8296], ["O", 0.9602, 0.1112, 0.5268], ["La", 0.2434, 0.3835, 0.6355], ["O", 0.5504, 0.5964, 0.6551], ["Mg", 0.251, 0.466, 0.9044], ["La", 0.9195, 0.3434, 0.6613], ["O", 0.3066, 0.6147, 0.8863], ["O", 0.2413, 0.6992, 0.7472], ["La", 0.635, 0.366, 0.5224], ["O", 0.2644, 0.1309, 0.8425], ["O", 0.0152, 0.8623, 0.7398], ["O", 0.3233, 0.9885, 0.9563], ["O", 0.1297, 0.5141, 0.7976], ["La", 0.4592, 0.6234, 0.5892], ["O", 0.3893, 0.6651, 0.5244], ["O", 0.3597, 0.8181, 0.6794], ["O", 0.8937, 0.871, 0.8927], ["O", 0.5644, 0.2204, 0.9573], ["O", 0.9284, 0.9069, 0.6202], ["La", 0.27, 0.1482, 0.9104], ["O", 0.2148, 0.0449, 0.5261]]}, "structure_after_r2scan": {"lattice_angstrom": [[11.814, 0.0, 0.0], [0.0, 11.814, 0.0], [0.0, 0.0, 34.096]], "sites_fractional": [["Ga", 0.0116, 0.9921, 0.4282], ["Ga", 0.2091, 0.2292, 0.4359], ["Ga", 0.9863, 0.4642, 0.434], ["Ga", 0.2695, 0.783, 0.4315], ["Ga", 0.4915, 0.96, 0.4379], ["Ga", 0.7719, 0.2857, 0.4363], ["Ga", 0.5217, 0.5252, 0.4394], ["Ga", 0.6993, 0.7242, 0.4199], ["As", 0.1199, 0.3678, 0.3892], ["Sb", 0.3822, 0.1274, 0.3991], ["As", 0.1344, 0.8779, 0.3864], ["Sb", 0.3715, 0.6216, 0.3923], ["As", 0.6308, 0.3886, 0.3939], ["Sb", 0.8647, 0.1234, 0.3914], ["As", 0.6096, 0.8734, 0.3842], ["Sb", 0.8805, 0.6264, 0.3927], ["Ga", 0.0033, 0.2426, 0.3468], ["Ga", 0.2513, 0.0114, 0.3479], ["Ga", 0.0126, 0.7516, 0.3465], ["Ga", 0.2379, 0.4978, 0.3474], ["Ga", 0.5118, 0.2534, 0.3509], ["Ga", 0.738, 0.0007, 0.3457], ["Ga", 0.5002, 0.7395, 0.3443], ["Ga", 0.742, 0.5031, 0.3472], ["As", 0.125, 0.125, 0.3032], ["Sb", 0.375, 0.375, 0.3032], ["As", 0.125, 0.625, 0.3032], ["Sb", 0.375, 0.875, 0.3032], ["As", 0.625, 0.125, 0.3032], ["Sb", 0.875, 0.375, 0.3032], ["As", 0.625, 0.625, 0.3032], ["Sb", 0.875, 0.875, 0.3032], ["Ga", 0.0087, 0.0, 0.2599], ["Ga", 0.2413, 0.25, 0.2599], ["Ga", 0.0087, 0.5, 0.2599], ["Ga", 0.2413, 0.75, 0.2599], ["Ga", 0.5087, 0.0, 0.2599], ["Ga", 0.7413, 0.25, 0.2599], ["Ga", 0.5087, 0.5, 0.2599], ["Ga", 0.7413, 0.75, 0.2599], ["As", 0.125, 0.375, 0.2165], ["Sb", 0.375, 0.125, 0.2165], ["As", 0.125, 0.875, 0.2165], ["Sb", 0.375, 0.625, 0.2165], ["As", 0.625, 0.375, 0.2165], ["Sb", 0.875, 0.125, 0.2165], ["As", 0.625, 0.875, 0.2165], ["Sb", 0.875, 0.625, 0.2165], ["Ga", 0.0087, 0.25, 0.1732], ["Ga", 0.2413, 0.0, 0.1732], ["Ga", 0.0087, 0.75, 0.1732], ["Ga", 0.2413, 0.5, 0.1732], ["Ga", 0.5087, 0.25, 0.1732], ["Ga", 0.7413, 0.0, 0.1732], ["Ga", 0.5087, 0.75, 0.1732], ["Ga", 0.7413, 0.5, 0.1732], ["As", 0.125, 0.125, 0.1299], ["Sb", 0.375, 0.375, 0.1299], ["As", 0.125, 0.625, 0.1299], ["Sb", 0.375, 0.875, 0.1299], ["As", 0.625, 0.125, 0.1299], ["Sb", 0.875, 0.375, 0.1299], ["As", 0.625, 0.625, 0.1299], ["Sb", 0.875, 0.875, 0.1299], ["Ga", 0.0096, 0.0022, 0.0867], ["Ga", 0.2425, 0.2461, 0.0891], ["Ga", 0.0113, 0.4969, 0.0845], ["Ga", 0.2372, 0.7519, 0.0852], ["Ga", 0.5142, 0.9946, 0.0858], ["Ga", 0.7392, 0.2501, 0.0872], ["Ga", 0.5007, 0.5089, 0.0859], ["Ga", 0.7479, 0.7417, 0.0846], ["As", 0.1326, 0.3638, 0.0445], ["Sb", 0.3766, 0.1262, 0.0454], ["As", 0.1221, 0.8817, 0.0416], ["Sb", 0.3614, 0.6269, 0.0394], ["As", 0.6214, 0.3779, 0.0476], ["Sb", 0.8804, 0.131, 0.0428], ["As", 0.6249, 0.8628, 0.0415], ["Sb", 0.8822, 0.6187, 0.036], ["Ga", 0.0318, 0.2417, 0.9967], ["Ga", 0.23, 0.0243, 0.001], ["Ga", 0.9948, 0.7742, 0.9949], ["Ga", 0.2639, 0.4598, 0.9984], ["Ga", 0.4848, 0.2759, 0.0041], ["Ga", 0.7751, 0.9682, 0.0063], ["Ga", 0.5154, 0.727, 0.9948], ["Ga", 0.7148, 0.5115, 0.0004], ["O", 0.0875, 0.4054, 0.8788], ["O", 0.9448, 0.1017, 0.8802], ["O", 0.7883, 0.6926, 0.6435], ["O", 0.5265, 0.2782, 0.7988], ["O", 0.7656, 0.4217, 0.5477], ["Mg", 0.7568, 0.844, 0.9316], ["O", 0.901, 0.9618, 0.8067], ["O", 0.3985, 0.3903, 0.9798], ["O", 0.8653, 0.6268, 0.7403], ["O", 0.8841, 0.3728, 0.4586], ["O", 0.6894, 0.701, 0.9207], ["La", 0.5371, 0.2595, 0.6216], ["La", 0.086, 0.5785, 0.7312], ["O", 0.3994, 0.8411, 0.8725], ["O", 0.0483, 0.5324, 0.477], ["La", 0.0866, 0.0735, 0.6678], ["O", 0.1689, 0.4742, 0.9569], ["La", 0.8806, 0.078, 0.7522], ["Mg", 0.5967, 0.6549, 0.7932], ["Mg", 0.0081, 0.5345, 0.8489], ["O", 0.7337, 0.0253, 0.9575], ["O", 0.8005, 0.2308, 0.7917], ["O", 0.1746, 0.0057, 0.612], ["O", 0.125, 0.1253, 0.9758], ["O", 0.0781, 0.0625, 0.7391], ["La", 0.436, 0.1415, 0.7189], ["Mg", 0.5325, 0.4616, 0.9517], ["La", 0.2771, 0.8046, 0.9207], ["La", 0.9513, 0.4292, 0.5347], ["Mg", 0.5523, 0.7689, 0.8905], ["O", 0.63, 0.511, 0.7623], ["O", 0.4402, 0.3165, 0.683], ["La", 0.9031, 0.7636, 0.7921], ["La", 0.3654, 0.6556, 0.6956], ["O", 0.0512, 0.2245, 0.8065], ["O", 0.6393, 0.6891, 0.5696], ["O", 0.6325, 0.9159, 0.8973], ["O", 0.0855, 0.8044, 0.5497], ["O", 0.1551, 0.9693, 0.8964], ["O", 0.1898, 0.7269, 0.4741], ["La", 0.0905, 0.0243, 0.8306], ["La", 0.1218, 0.2677, 0.7407], ["O", 0.5813, 0.5875, 0.9878], ["O", 0.3669, 0.4926, 0.8139], ["O", 0.9501, 0.4522, 0.6063], ["O", 0.6138, 0.0325, 0.8126], ["O", 0.523, 0.0723, 0.655], ["O", 0.5647, 0.6472, 0.8493], ["Mg", 0.9774, 0.7257, 0.8994], ["O", 0.7459, 0.9018, 0.539], ["La", 0.4415, 0.417, 0.758], ["O", 0.7305, 0.2268, 0.6332], ["La", 0.5655, 0.8133, 0.5233], ["La", 0.7863, 0.0439, 0.4951], ["Mg", 0.6449, 0.1752, 0.7839], ["O", 0.55, 0.4401, 0.5865], ["O", 0.7091, 0.4316, 0.9537], ["La", 0.5238, 0.0049, 0.9437], ["O", 0.4259, 0.8884, 0.566], ["O", 0.5384, 0.4524, 0.8956], ["La", 0.0935, 0.6037, 0.6028], ["O", 0.2769, 0.0646, 0.6891], ["La", 0.8157, 0.7755, 0.5835], ["La", 0.7631, 0.0029, 0.8568], ["La", 0.7272, 0.057, 0.6646], ["O", 0.514, 0.2131, 0.5506], ["O", 0.4168, 0.9767, 0.7595], ["Mg", 0.44, 0.5484, 0.8625], ["La", 0.9946, 0.9873, 0.9323], ["La", 0.728, 0.5503, 0.8886], ["O", 0.3035, 0.2707, 0.7624], ["O", 0.9441, 0.9172, 0.4696], ["O", 0.9296, 0.5675, 0.9059], ["O", 0.7227, 0.2273, 0.8841], ["O", 0.1045, 0.2651, 0.6684], ["La", 0.9094, 0.2791, 0.8496], ["La", 0.5248, 0.2747, 0.8677], ["La", 0.2575, 0.5285, 0.4983], ["La", 0.9238, 0.7899, 0.6842], ["O", 0.8687, 0.863, 0.9808], ["O", 0.3347, 0.2346, 0.6054], ["La", 0.7559, 0.2359, 0.9494], ["O", 0.3227, 0.332, 0.887], ["O", 0.1531, 0.4862, 0.5502], ["La", 0.9975, 0.7266, 0.4933], ["La", 0.3271, 0.1862, 0.5436], ["O", 0.0566, 0.6513, 0.6663], ["La", 0.8114, 0.4375, 0.7651], ["O", 0.1033, 0.1124, 0.4436], ["O", 0.9715, 0.3919, 0.7262], ["O", 0.2829, 0.5611, 0.6271], ["O", 0.7039, 0.2218, 0.4787], ["La", 0.2286, 0.8985, 0.7391], ["Mg", 0.093, 0.1429, 0.4988], ["La", 0.2234, 0.3409, 0.8271], ["La", 0.6764, 0.6246, 0.7014], ["O", 0.0391, 0.7037, 0.8457], ["La", 0.0296, 0.9852, 0.57], ["O", 0.2093, 0.2718, 0.4886], ["Mg", 0.0176, 0.4473, 0.932], ["O", 0.8975, 0.139, 0.6867], ["O", 0.4603, 0.4574, 0.4822], ["La", 0.3612, 0.9682, 0.6325], ["O", 0.9194, 0.6328, 0.5472], ["O", 0.2517, 0.4727, 0.7122], ["O", 0.4454, 0.1039, 0.8926], ["O", 0.6481, 0.1073, 0.7305], ["O", 0.954, 0.3053, 0.9557], ["O", 0.7491, 0.4561, 0.6751], ["O", 0.5995, 0.9591, 0.4758], ["O", 0.7845, 0.9111, 0.7161], ["La", 0.2306, 0.6778, 0.8192], ["La", 0.7305, 0.5119, 0.6077], ["La", 0.2718, 0.8496, 0.5259], ["O", 0.0678, 0.7804, 0.947], ["O", 0.8568, 0.4735, 0.8306], ["O", 0.6122, 0.6506, 0.4551], ["O", 0.7092, 0.7807, 0.7957], ["O", 0.2263, 0.8931, 0.808], ["O", 0.3758, 0.8703, 0.4594], ["O", 0.5258, 0.7128, 0.7407], ["La", 0.6116, 0.903, 0.7556], ["O", 0.4707, 0.7941, 0.9494], ["La", 0.401, 0.9926, 0.8301], ["O", 0.9522, 0.1245, 0.5274], ["La", 0.2704, 0.3716, 0.653], ["O", 0.5292, 0.6178, 0.656], ["Mg", 0.238, 0.4662, 0.906], ["La", 0.8987, 0.3322, 0.6618], ["O", 0.2976, 0.6114, 0.8869], ["O", 0.2502, 0.6979, 0.7514], ["La", 0.6049, 0.3568, 0.5198], ["O", 0.2536, 0.1339, 0.8442], ["O", 0.0341, 0.801, 0.7409], ["O", 0.3162, 0.988, 0.9578], ["O", 0.1137, 0.5171, 0.8005], ["La", 0.4499, 0.6081, 0.5931], ["O", 0.361, 0.6648, 0.5328], ["O", 0.3168, 0.8278, 0.6748], ["O", 0.8823, 0.8652, 0.8949], ["O", 0.5589, 0.2135, 0.962], ["O", 0.9158, 0.9209, 0.6264], ["La", 0.2621, 0.1501, 0.9113], ["O", 0.1947, 0.0407, 0.5281]]}, "definitions": "The barrier for holes is the channel's valence edge less the insulator's, and that for electrons is the insulator's conduction edge less the channel's. By our own rule, the glass's valence edge passes over one filled level for every 20 anions, which in oxides usually puts it 0.2 to 0.7 eV under the highest, and with nitrogen can put it further. Its conduction edge passes over up to as many empty levels that are spread over fewer than ten atoms.", "run_times": ["r²SCAN and HSE06 on the channel's crystal in our DFT code (8 atoms): 91 s on 16 vCPUs (AMD EPYC).", "melt, quench and vibrations of the glass with PET-MAD, 6 runs (96 atoms): 672 to 782 s each on 4 vCPUs (Intel Xeon).", "r²SCAN relaxation of the glass in our DFT code, 6 runs (96 atoms): 94 to 1,003 s each on 16 vCPUs (AMD EPYC).", "levels of the glass in our DFT code, once with HSE06 and twice with dielectric-dependent PBE0, 6 runs (96 atoms): 298 to 543 s each on 16 vCPUs (AMD EPYC, Intel Xeon).", "melt and quench of the insulator on the channel with PET-MAD, 10 runs (232 atoms): 856 to 1,447 s each on 16 vCPUs (AMD EPYC, Intel Xeon).", "r²SCAN relaxation of the stack in our DFT code, 10 runs (232 atoms): 321 to 669 s each on 16 vCPUs (Intel Xeon)."]}